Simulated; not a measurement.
{"formula": "Rh5Ir6Cu", "space_group": "Immm", "property": "Mössbauer parameters", "of": {"nucleus": "193Ir"}, "method": {"name": "r²SCAN", "program": "dft", "known_error": "These runs use's own PAW data, which differ from the ground state's."}, "notes": ["Spin–orbit coupling is left out, which can move the gradients at and beside Ir. In our tests it moved some heavy elements' by next to nothing, and Bi's in Bi₂Se₃ by over half.", "Where the asymmetry is near 1, the signs and Vzz's axis say little."], "caution": "Some of these results are doubtful; see the notes after them.", "values": {"sites": {"Ir1": {"isomer_shift_mm_per_s": 0.37, "quadrupole_splitting_mm_per_s": -0.81, "Vzz_1e21_V_per_m2": -5.17, "asymmetry": 0.26, "Vzz_axis": "along c"}, "Ir2": {"isomer_shift_mm_per_s": 0.45, "quadrupole_splitting_mm_per_s": 0.48, "Vzz_1e21_V_per_m2": 2.76, "asymmetry": 0.88, "Vzz_axis": "at 40° to its shortest bond (to Rh)"}}, "mean_isomer_shift_mm_per_s": 0.43}, "structure": {"cell": {"a": 3.809, "b": 7.617, "c": 11.436}, "sites": [["Rh", "2a", 0, 0, 0], ["Rh", "4i", 0, 0, 0.3323], ["Rh", "4j", 0.5, 0, 0.1684], ["Ir", "4h", 0, 0.2513, 0.5], ["Ir", "8l", 0, 0.2504, 0.1662], ["Cu", "2d", 0.5, 0, 0.5]], "relaxed_in": "r²SCAN", "starting_structure": "a calculated one from the Alexandria database"}, "ground_state": {"method": "r²SCAN", "program": "dft", "energy_above_hull_meV_per_atom": 56, "magnetic_order": "none"}, "notes_on_the_results": {"notes": ["The parameters are for atoms at rest. Velocities are for the γ ray of 73 keV. The splitting has the sign of eQVzz, for the ground level's tabulated quadrupole moment Q of +751 mb (Stone, IAEA, INDC(NDS)-0833, 2021). A site's number counts its element's sites in the structure's order.", "At Ir2, a coarser mesh of k-points changes the quadrupole splitting by 0.02 mm/s.", "By Löwdin's projections in the DFT code, Ir1's d orbitals hold 7.89 electrons, and dxy + dx²−y² − (dxz + dyz)/2 − dz² is +0.05, with z along the axis of Vzz; Ir2's d orbitals hold 7.88 electrons, and dxy + dx²−y² − (dxz + dyz)/2 − dz² is −0.02, with z along the axis of Vzz. These counts move charge from anions to cations, so they compare only between sites with like neighbours, and to about 0.03 electron. A positive imbalance makes Vzz more positive, but uneven p orbitals, which aren't counted, often outweigh it.", "The isomer shift is against Ir metal, from the density at the nucleus by a straight line that is fitted to the measured shifts of 7 sites. So few sites make the known error itself unsure, and five of them are complex ions, which we calculated in salts of our own choice."]}, "run_times": {"this_property": ["r²SCAN single point with electric field gradients (12 atoms, 1,152 k-points): 38 s on 4 vCPUs (AMD EPYC).", "r²SCAN single point with electric field gradients on a coarser k-mesh as a check (12 atoms, 540 k-points): 80 s on 4 vCPUs (Intel Xeon).", "r²SCAN single point (12 atoms, 540 k-points): 74 s on 4 vCPUs (Intel Xeon).", "Together these used 13 vCPU-minutes."]}}